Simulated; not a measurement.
{"formula": "Ti6VIr5", "space_group": "Immm", "property": "relaxed structure and formation energy", "method": {"name": "r²SCAN", "program": "dft", "known_error": "On alloys and other crystals with few anions or none in our tests, it missed measured formation enthalpies by 0.05 eV per atom and volumes by 1.5% on average. Its competing phases and elements may have used any of our builds. Put on one zero, their energies agreed within 0.13 meV per atom in nine of ten, but about one magnetic run in fifty ended in another state."}, "notes": ["A learned potential took the relaxation's first steps, and DFT finished it. No distortion of lower symmetry was looked for, except any that an order of spins or orbitals brings, so the crystal may be unstable against one.", "The values with spin–orbit coupling rest on a further run, with no atom moved. All the others leave it out.", "The hull is built from a list of measured and predicted phases of these elements, in the same method. Most of those were relaxed by a learned potential and then loosely by DFT, which in a few left the potential's cell as it was.", "In our tests the cohesive energies of 22 transition metals missed by 0.4 eV per atom on average, and a compound carries its elements' errors in proportion.", "The states at the Fermi level are averaged over about 0.1 eV.", "A label such as Ti1 counts that element's sites, in the structure's order.", "The formation energy is relative to ω-Ti (lower in r²SCAN than its usual form), bcc V and fcc Ir."], "values": {"formation_energy_eV_per_atom": -0.871, "energy_above_hull_meV_per_atom": 7, "cohesive_energy_eV_per_atom": 6.57, "band_gap_eV": 0.0, "states_at_fermi_level_per_eV_per_atom": 0.44, "unenhanced_sommerfeld_coefficient_mJ_per_K2_per_mol_of_atoms": 1.03, "density_g_per_cm3": 12.21, "volume_Å3_per_atom": 14.72, "magnetic_order": "none", "formation_energy_with_spin_orbit_eV_per_atom": -0.869, "band_gap_with_spin_orbit_eV": 0.0, "states_at_fermi_level_with_spin_orbit_per_eV_per_atom": 0.45, "dimensions_of_bonding": 3, "is_polar": false, "nearest_neighbours_Å": {"Ti–V": 2.64, "Ti–Ir": 2.66}, "neighbours": {"Ti1": "2 V at 2.64 Å, 6 Ir (2 at 2.68, 2 at 2.69 and 2 at 2.71 Å) and 6 Ti (4 at 3.01, 1 at 3.10 and 1 at 3.31 Å)", "Ti2": "1 V at 2.64 Å, 7 Ir (2 at 2.66, 2 at 2.68 and 3 at 2.70 Å) and 6 Ti at 3.01 to 3.27 Å", "V": "8 Ti at 2.64 Å and 6 Ir (4 at 3.06 and 2 at 3.20 Å)", "Ir1": "8 Ti (4 at 2.68 and 4 at 2.71 Å), 4 Ir at 3.01 Å and 2 V at 3.20 Å", "Ir2": "8 Ti (4 at 2.66 and 4 at 2.68 Å), 2 Ir at 3.02 Å and 2 V at 3.06 Å", "Ir3": "8 Ti (2 at 2.69 and 6 at 2.70 Å) and 4 Ir (2 at 3.01 and 2 at 3.02 Å)"}, "lowest_mixture_of_other_formulas": [{"formula": "TiIr", "space_group": "Cmmm", "share_of_atoms": 0.5, "formation_energy_eV_per_atom": -0.957, "structure_is_from": "OQMD"}, {"formula": "Ti3VIr2", "space_group": "P-3m1", "share_of_atoms": 0.5, "formation_energy_eV_per_atom": -0.799, "structure_is_by_analogy": true}], "energy_above_that_mixture_meV_per_atom": 7}, "structure": {"cell": {"a": 4.289, "b": 6.407, "c": 12.858}, "sites": [["Ti", "4g", 0, 0.2416, 0], ["Ti", "8l", 0, 0.2554, 0.3352], ["V", "2b", 0, 0.5, 0.5], ["Ir", "2c", 0.5, 0.5, 0], ["Ir", "4i", 0, 0, 0.1703], ["Ir", "4j", 0.5, 0, 0.3355]], "relaxed_in": "r²SCAN", "before_relaxation": {"source": "a guess, made by putting other elements into a known structure and scaling its cell", "space_group": "Immm", "cell": {"a": 4.378, "b": 6.233, "c": 13.138}, "sites": [["Ti", "4g", 0, 0.2511, 0], ["Ti", "8l", 0, 0.2497, 0.3332], ["V", "2b", 0, 0.5, 0.5], ["Ir", "2c", 0.5, 0.5, 0], ["Ir", "4i", 0, 0, 0.168], ["Ir", "4j", 0.5, 0, 0.3306]]}}, "notes_on_the_results": {"notes": ["Another structure of this formula, one from Alexandria in space group Cmmm, lies 7 meV per atom above the crystal.", "No lower state came from starting with parallel spins."]}, "run_times": {"relaxation_and_ground_state": ["The learned potential PET-OMat, first guess at the structure, which DFT may not use (12 atoms): 8 s on 4 vCPUs (AMD EPYC).", "r²SCAN single point, 3 runs (12 atoms): from 17 s (243 k-points, light settings) to 55 s (480 k-points) on 4 vCPUs (Intel Xeon), summing to 90 s.", "r²SCAN single point, 2 runs (12 atoms, 243 k-points, spin-polarised, light settings): 13 to 20 s each on 16 vCPUs (Intel Xeon).", "r²SCAN relaxation, 2 runs (12 atoms, 6 steps): 13 s (192 k-points) and 50 s (480 k-points) on 16 vCPUs (Intel Xeon).", "r²SCAN single point with band energies (12 atoms, 243 k-points, bands at 220 k-points): 16 s on 16 vCPUs (Intel Xeon).", "r²SCAN single point with density of states (12 atoms, 135 k-points, 1,080-point k-mesh for the density of states): 21 s on 16 vCPUs (Intel Xeon).", "r²SCAN+SOC single point with density of states (12 atoms, 135 k-points, 1,080-point k-mesh for the density of states): 47 s on 16 vCPUs (Intel Xeon).", "Together these used 55 vCPU-minutes."]}}